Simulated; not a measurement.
{"formula": "Ca2CoZrO6", "space_group": "P2_1/c", "property": "refractive index and optical absorption", "method": {"name": "r²SCAN+U by independent particles, moved to HSE06's gap, without excitons, local fields, phonons or spin–orbit coupling", "program": "dft", "known_error": "We have no test on magnets, and in our tests on 54 other crystals with direct gaps over 1.2 eV, it missed the refractive index measured below the gap by 3% on average."}, "notes": ["In a magnet one shift for all transitions is crude, and those within an ion's own shell, which colour many such crystals, are missing. Its magnetic order, with its orbitals, has less symmetry than the given structure, and so adds to any difference between polarisations. Domains, or warmth, would average that part out.", "The onsets share the error of HSE06's gap. In our tests on 44 magnetic insulators of 3d metals, HSE06 missed the measured gap, mostly an edge of absorption, by 0.7 eV on average, and was usually too wide.", "Coordinates of k are in the reciprocal axes of the conventional cell.", "The remaining notes are on the crystal's structure and ground state.", "In our tests on oxides, the gap in r²SCAN with a U missed measured ones by 0.5 eV on average, and was about as often too wide as too narrow.", "r²SCAN+U can choose the wrong magnetic order, or give one to a crystal that really has none."], "values": {"refractive_index_at_long_wavelengths": 2.36, "electronic_permittivity": 5.59, "refractive_index_at_589_nm": 2.56, "refractive_index_at_589_nm_by_polarisation": {"at 16° from a": 2.55, "at 51° from c": 2.56, "at 4° from b": 2.58}, "birefringence_at_long_wavelengths": 0.02, "birefringence_at_589_nm": 0.03, "abbe_number": 7.0, "onset_of_direct_absorption_at_1_per_μm_eV": 2.88, "onset_above_band_gap_eV": 0.12, "onset_of_direct_absorption_at_10_per_μm_eV": 3.04, "direct_absorption_at_589_nm_per_μm": 0, "efficiency_of_an_ideal_solar_cell_0.5_μm_thick_by_direct_absorption_percent": 6.1}, "structure": {"cell": {"a": 5.41, "b": 5.489, "c": 9.36, "beta": 124.81}, "sites": [["Ca", "4e", 0.2377, 0.0439, 0.7483], ["Co", "2a", 0, 0, 0], ["Zr", "2d", 0.5, 0, 0.5], ["O", "4e", 0.1525, 0.2208, 0.4578], ["O", "4e", 0.2355, 0.6984, 0.4574], ["O", "4e", 0.3186, 0.0214, 0.2374]], "relaxed_in": "r²SCAN+U (U = 2.3 eV on Co)", "starting_structure": "a guess, made by putting other elements into a known structure and scaling its cell"}, "ground_state": {"method": "r²SCAN+U", "program": "dft", "energy_above_hull_meV_per_atom": 65, "magnetic_order": "antiferromagnetic"}, "notes_on_the_results": {"notes": ["Every transition is moved up by 1.12 eV, which makes the least direct gap 2.75 eV, as in HSE06. That is also its band gap.", "The transition across r²SCAN+U's least direct gap, at the zone-boundary point k = (0.5, 0.5, −0.5), is forbidden or nearly so: its Kane energy 2|p|²/m is under 0.01 eV. The first transition at that point whose mean Kane energy is 1 eV or more lies 0.50 eV higher.", "The polarisations' onsets lie close together: their spread, from where one reaches 1 per μm to where all do, is 0.03 eV.", "Up to 10 eV, the mean ε₂, smoothed, has peaks of 6.8 at 3.5 eV, 3.8 at 5.9 eV and 6.5 at 7.4 eV.", "Sunlight (AM1.5G) offers 3.5 mA/cm² above the band gap of 2.75 eV, of which a film 500 nm thick on a mirror, with no reflection at its front, absorbs 2.7. With only the radiative loss of a perfect absorber with that gap, a film's efficiency would be 6.1%."]}, "run_times": {"this_property": ["HSE06 single point with band energies (20 atoms, 32 k-points, bands at 4 k-points, spin-polarised): 2.3 min on 16 vCPUs (AMD EPYC).", "r²SCAN+U single point with independent-particle optics, 2 runs (20 atoms, 180 k-points, spin-polarised): 2.2 min (1 k-point for the optics, 68 empty bands) and 29 min (93 empty bands) on 16 vCPUs (AMD EPYC).", "Together these used 9.0 vCPU-hours."]}}